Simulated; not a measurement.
{"formula": "BaSrCu2O4", "space_group": "P4/mmm", "property": "magnetic ground state among collinear orders", "method": {"name": "r²SCAN", "program": "dft", "known_error": "On insulators without a U in our tests, it told rightly whether a magnet has a net moment or is an antiferromagnet in 124 of 135, missed measured ordered moments by 0.4 μB on average, and gave an order to 9 of 22 that really have none. Its competing phases and elements may have used any of our builds. Put on one zero, their energies agreed within 0.13 meV per atom in nine of ten, but about one magnetic run in fifty ended in another state."}, "notes": ["The moments are spins alone, and a site's is that within a sphere whose radius is about 0.4 of its atom's shortest bond."], "caution": "Some of these results are doubtful; see the notes after them.", "values": {"magnetic_order": "antiferromagnetic", "kind_of_order_is_decided_in_this_method": true, "net_moment_μB_per_formula_unit": 0.0, "site_moments_μB": {"Cu": [0.45, -0.45]}, "list_of_orders": [{"order": "spins opposed in all of the Cu–Cu pairs at 3.36 Å, none at 3.92 Å and all at 3.93 Å", "energy_meV_per_magnetic_atom": -30}, {"order": "spins opposed in none of the Cu–Cu pairs at 3.36 Å, all at 3.92 Å and all at 3.93 Å", "energy_meV_per_magnetic_atom": -29}, {"order": "the ground state's order (spins opposed in all of the Cu–Cu pairs at 3.36 Å, all at 3.92 Å and all at 3.93 Å)", "energy_meV_per_magnetic_atom": -17.5}, {"order": "spins opposed in none of the Cu–Cu pairs at 3.36 Å, none at 3.92 Å and all at 3.93 Å", "energy_meV_per_magnetic_atom": -16.5}, {"order": "no moments", "energy_meV_per_magnetic_atom": 0}]}, "structure": {"cell": {"a": 3.938, "c": 7.266}, "sites": [["Ba", "1a", 0, 0, 0], ["Sr", "1b", 0, 0, 0.5], ["Cu", "2h", 0.5, 0.5, 0.2695], ["O", "4i", 0, 0.5, 0.2662]], "relaxed_in": "r²SCAN", "starting_structure": "a calculated one from the Materials Project"}, "ground_state": {"method": "r²SCAN", "program": "dft", "energy_above_hull_meV_per_atom": 36}, "notes_on_the_results": {"notes": ["By their coarse meshes of k-points, the list's energies can be several meV off.", "Spins are opposed in all of the Cu–Cu pairs at 3.35 Å and in all at 3.92 Å. The spins form alternating (112) layers, 2.2 Å apart. The pairs that O bridges at over 140° are Cu–O–Cu at 3.94 Å (179°), all opposed.", "This is the lowest state found from 14 collinear starts. The list's distances and energies, per Cu, are from rougher runs with fewer k-points, on the structure relaxed from parallel spins. With the two compared states relaxed and with the full k-points, this state lies 22 meV per Cu below the state without moments. The order that is lowest in the list ends 0.4 meV per Cu above this one.", "Without a U, the gap in r²SCAN of a compound with moments on an open d shell can be several times too narrow."]}}